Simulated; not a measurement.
{"formula": "BaMgGe", "space_group": "P4/nmm", "property": "band gap", "method": {"name": "HSE06, without phonons or spin–orbit coupling", "program": "dft", "known_error": "In our tests HSE06 closed several narrow gaps, of up to 0.3 eV, and an optical one of 0.75 eV. A zero can also be false where the real crystal has a lower symmetry."}, "caution": "The crystal's structure or ground state is in some doubt; see the notes after the results.", "structure": {"origin_choice": 2, "cell": {"a": 4.675, "c": 7.901}, "sites": [["Ba", "2c", 0.25, 0.25, 0.3378], ["Mg", "2a", 0.75, 0.25, 0], ["Ge", "2c", 0.25, 0.25, 0.7951]], "relaxed_in": "r²SCAN", "starting_structure": "a measured one from the Crystallography Open Database"}, "values": {"band_gap_eV": 0.0}, "ground_state": {"method": "r²SCAN", "program": "dft", "energy_above_hull_meV_per_atom": 0, "band_gap_eV": 0.0, "magnetic_order": "none"}, "notes_on_the_results": {"notes": ["The valence and conduction bands overlap, by at least 0.39 eV.", "The remaining notes are on the crystal's structure and ground state.", "Learned potentials relaxed some other structures of this formula and put them higher, and DFT didn't calculate them, so one may still be lower."]}, "run_times": {"this_property": ["HSE06 single point with band energies (6 atoms, 108 k-points, bands at 3 k-points): 27 s on 16 vCPUs (AMD EPYC)."]}}